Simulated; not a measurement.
{"formula": "Ni2Ga", "space_group": "P-3m1", "property": "electric field gradients and quadrupole couplings", "method": {"name": "r²SCAN", "program": "our DFT code", "known_error": "In our tests on 74 crystals, 83 quadrupole couplings of various elements lay typically 10% from the measured ones, and within 25% four times in five, though small ones can be far off."}, "notes": ["The gradients are for atoms at rest. Vzz is the tensor's principal value of largest size. A coupling is the size of eQVzz/h, for the isotope's tabulated quadrupole moment Q (Stone, IAEA, INDC(NDS)-0833, 2021). A site's number counts its element's sites in the structure's order."], "caution": "Some of these results are doubtful; see the notes after them.", "structure": {"cell": {"a": 3.989, "c": 4.953}, "sites": [["Ni", "1a", 0, 0, 0], ["Ni", "1b", 0, 0, 0.5], ["Ni", "2d", "1/3", "2/3", 0.1992], ["Ga", "2d", "1/3", "2/3", 0.7048]], "relaxed_in": "r²SCAN", "starting_structure": "a calculated one from the Alexandria database"}, "values": {"sites": {"Ni1": {"Vzz_1e21_V_per_m2": -1.18, "asymmetry": 0.0, "isotope": "61Ni", "quadrupole_coupling_size_MHz": 4.62, "highest_NQR_line_MHz": 2.31}, "Ni2": {"Vzz_1e21_V_per_m2": -2.72, "asymmetry": 0.0, "isotope": "61Ni", "quadrupole_coupling_size_MHz": 10.6, "highest_NQR_line_MHz": 5.32}, "Ni3": {"Vzz_1e21_V_per_m2": 2.06, "asymmetry": 0.0, "isotope": "61Ni", "quadrupole_coupling_size_MHz": 8.07, "highest_NQR_line_MHz": 4.04}, "Ga": {"Vzz_1e21_V_per_m2": 3.65, "asymmetry": 0.0, "Vzz_axis": "along c (towards a neighbouring Ni)", "isotope": "69Ga", "quadrupole_coupling_size_MHz": 15.1, "highest_NQR_line_MHz": 7.54}}}, "ground_state": {"method": "r²SCAN", "program": "our DFT code", "energy_above_hull_meV_per_atom": 26, "magnetic_order": "none"}, "notes_on_the_results": {"notes": ["By Löwdin's projections, Ga's p orbital along the axis of Vzz holds 0.82 electrons, and the two across it 0.90 each on average. These counts move charge from anions to cations, so they compare only between sites with like neighbours, and to about 0.03 electron. In our tests an imbalance of under 0.2 electron followed the gradient poorly.", "The gradient at Ni1, Ni2 and Ni3 is less sure than the known error says. In our repeats of gradients over 0.3 × 10²¹ V/m² that passed our other checks, our DFT code's and VASP's sizes differed by over a quarter at 17 of 48 sites of Ni and 12 of 44 of Ir, against 4% of all others.", "At Ni1, Ni2 and Ni3, a coarser mesh of k-points may change the gradient by up to a quarter, or by 0.04 × 10²¹ V/m² where it is small.", "The remaining notes are on the crystal's structure and ground state.", "The crystal lies 26 meV per atom above another structure of this formula, one built by analogy with a form of Pt₂Ga, in space group Pmma."]}, "run_times": {"this_property": ["Our DFT code, r²SCAN single point with electric field gradients (6 atoms, 6,174 k-points): 21 s on 16 vCPUs (Intel Xeon).", "Our DFT code, r²SCAN single point with electric field gradients (6 atoms, 3,159 k-points): 42 s on 4 vCPUs (Intel Xeon).", "Our DFT code, r²SCAN single point (6 atoms, 1,470 k-points): 29 s on 4 vCPUs (Intel Xeon).", "Together these used 10 vCPU-minutes."]}}